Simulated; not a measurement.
{"formula": "IrSeCl", "space_group": "P3m1", "property": "refractive index and optical absorption", "method": {"name": "r²SCAN+rVV10 by independent particles, moved to HSE06's gap, without excitons, local fields, phonons or spin–orbit coupling", "program": "dft", "known_error": "In our tests on 54 crystals with direct gaps over 1.2 eV, it missed the refractive index measured below the gap by 3% on average, while Abbe numbers were about a quarter too high, and absorption near the edge was often only half the measured."}, "notes": ["Local fields would lower the index and the absorption most for light polarised perpendicular to its layers. In our tests on four layered semiconductors, that index less the one within the layers was 0.2 to 0.6 too high, so a large birefringence may be half the real one, and a small one many times too small or of the wrong sign. If p, d or f levels of Ir form a band edge, spin–orbit coupling mixes them, which can brighten a weak or forbidden transition, though not one that parity forbids.", "If this gap lies between the filled and the empty d levels of Ir, excitations within that shell can absorb light far below it.", "The onsets share the error of HSE06's gap. We have no test on such crystals, and in our tests on nine compounds of Pd, Pt or Ir without moments, none an oxide, fluoride or chloride, HSE06 missed the measured gap by 0.3 eV on average, either way.", "Coordinates of k are in the reciprocal axes of the conventional cell.", "The remaining notes are on the crystal's structure and ground state.", "In our tests on compounds of Rh, Ir, Pd, Pt or Au with oxygen or a halogen, the gap in r²SCAN+rVV10 was typically 30 to 50% narrower than HSE06's, which may itself be too wide.", "With spin–orbit coupling a gap in r²SCAN+rVV10 is usually too narrow, so it needn't be nearer the real one than the gap without."], "caution": "Some of these results are doubtful; see the notes after them.", "structure": {"cell": {"a": 3.564, "c": 5.739}, "sites": [["Ir", "1a", 0, 0, 0], ["Se", "1b", "1/3", "2/3", 0.2178], ["Cl", "1c", "2/3", "1/3", 0.7426]], "relaxed_in": "r²SCAN+rVV10", "starting_structure": "a calculated one from the Alexandria database"}, "values": {"refractive_index_at_long_wavelengths": 2.85, "electronic_permittivity": 8.1, "refractive_index_at_589_nm": 3.15, "refractive_index_at_589_nm_by_polarisation": {"across c": 3.34, "along c": 2.72}, "birefringence_at_long_wavelengths": 0.511, "birefringence_at_589_nm": 0.627, "abbe_number": null, "onset_of_direct_absorption_at_1_per_μm_eV": 2.64, "onset_above_band_gap_eV": 0.07, "onset_of_direct_absorption_at_10_per_μm_eV": 2.84, "direct_absorption_at_589_nm_per_μm": 0, "efficiency_of_an_ideal_solar_cell_0.5_μm_thick_by_direct_absorption_percent": 9.5}, "ground_state": {"method": "r²SCAN+rVV10", "program": "dft", "energy_above_hull_meV_per_atom": 28, "magnetic_order": "none"}, "notes_on_the_results": {"notes": ["Every transition is moved up by 0.80 eV, which makes the least direct gap 2.64 eV, as in HSE06. The band gap in HSE06 is 2.56 eV, and without phonons nothing is absorbed between the two.", "The transition across r²SCAN+rVV10's least direct gap, at a point near k = (0.01, 0.25, 0.34), is weak: its Kane energy 2|p|²/m is 0.51 eV, as a mean over polarisations (0.24 across c and 1.0 along c). The first transition at that point whose mean Kane energy is 1 eV or more lies 1.43 eV higher.", "The polarisations' onsets lie close together: their spread, from where one reaches 1 per μm to where all do, is 0.02 eV.", "Up to 10 eV, the mean ε₂, smoothed by 0.1 eV, has peaks of 13 at 4.2 eV and 11 at 6.9 eV.", "The mean index rises by 0.3837 from 656 to 486 nm, for an Abbe number of 5.6, which doesn't count, since the crystal absorbs at or near those wavelengths.", "Sunlight (AM1.5G) offers 5.5 mA/cm² above the band gap of 2.56 eV, of which a film 500 nm thick on a mirror, with no reflection at its front, absorbs 4.6 by direct transitions. With only the radiative loss of a perfect absorber with that gap, a film's efficiency would be 9.5%.", "Spin–orbit coupling, which is left out, narrows the least direct gap by 0.47 eV, and may move the onsets by as much. A solar cell's efficiency could be far from this one."]}, "run_times": {"this_property": ["HSE06 single point with band energies (3 atoms, 196 k-points, bands at 6 k-points): 17 s on 16 vCPUs (Intel Xeon).", "r²SCAN+rVV10 single point with independent-particle optics (3 atoms, 288 k-points, 38 bands, k·p interpolation between the k-points): 24 s on 4 vCPUs (Intel Xeon).", "r²SCAN+rVV10 single point with independent-particle optics (3 atoms, 288 k-points, 1 k-point for the optics, 11 empty bands): 17 s on 4 vCPUs (Intel Xeon).", "Together these used 7.3 vCPU-minutes."]}}